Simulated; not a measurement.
{"material": "amorphous Hf₄₁Al₃₁Sr₂₈ oxide", "family": "amorphous high-κ oxides", "design": {"base": "Hf", "second": "Al", "second_percent": 31, "third": "Sr", "third_percent": 28, "fourth": null, "fourth_percent": 0, "nitrogen": 0}, "nominal_atomic_percent": {"Al": 12.09, "Hf": 15.98, "O": 61.01, "Sr": 10.92}, "method": "One cell of this glass, which learned potentials quenched from the melt and DFT then relaxed. One cell's values scatter about the glass's. Springs kept the hot anions from pairing. So fast a quench leaves more disorder than a real glass has, and the composition may really crystallise or unmix. VASP then calculated the cells in r²SCAN+rVV10 at one k-point, without spin. A cell counts as relaxed if no force is over 0.15 eV/Å. A learned potential proposes how the ions follow a strain or a field, and directions in which it slides are pinned. That can leave one cell's modulus a fifth too high. The moduli are Voigt's averages, an upper bound. Neighbours are counted within 1.32 times the cation's usual distance to its three nearest anions, and their means are over the cations. The mean bond length averages each kind of bond's median. The formation energy is from the elements' crystals and molecules, whose runs had their own cutoff and k-meshes, with no correction. The electrons' responses are plain r²SCAN's. The spectrum is of independent electrons on a finer mesh, with the empty bands raised by HSE06's shift. Tauc's line is fitted where α is 30,000 to 200,000 per cm, and no gap is given where it ends well below the cells' lowest transitions. The index is at 633 nm, from ε∞ in a finite field, with that spectrum's dispersion.", "check_against_measurements": {"summary": "Against measurements on dense films and bulk glasses of oxides and oxynitrides, this method's mean error, and its root-mean-square error in a change, were: density 1% low and 5% (45 cases); Young's modulus 18% low and 21% (29 cases); index 1% high and 3% (34 cases); dielectric constant κ 3% low and 37% (76 cases); Tauc gap 13% low and 23% (31 cases, and 1 with no value). Over amorphous materials of all sorts, they were 1% high and 2% for 50 bond lengths, and 1% high and 13% for 53 coordination numbers. No formation energy or thermal conductivity was compared.", "properties": {"density": {"bar": "met", "least_change_taken_as_resolved": "12%"}, "Young's modulus": {"bar": "missed, with an error in a change of 21% (23% among films), against a bar of 11% and 64% for predicting no change", "least_change_taken_as_resolved": "26%"}, "refractive index": {"bar": "missed, with an error in a change of 4.1% among films, against a bar of 3.5% and 19% for predicting no change", "least_change_taken_as_resolved": "7%"}, "dielectric constant κ": {"bar": "missed, with an error in a change of 37% (45% among films), against a bar of 15% and 90% for predicting no change", "least_change_taken_as_resolved": "57%"}, "Tauc gap": {"bar": "missed, with an error in a change of 23%, against a bar of 9% and 39% for predicting no change", "least_change_taken_as_resolved": "26%"}, "mean bond length": {"bar": "missed, with an error in a change of 2.7% among films, against a bar of 2% and 22% for predicting no change", "least_change_taken_as_resolved": "4%"}, "mean coordination number": {"bar": "missed, with an error in a change of 13% (15% among films), against a bar of 10% and 69% for predicting no change", "least_change_taken_as_resolved": "17%"}}}, "atoms_in_the_cell": {"Al": 12, "Hf": 16, "O": 61, "Sr": 11}, "density_g_per_cm3": 6.3, "youngs_modulus_gpa": 113.651, "mean_coordination": 5.872, "mean_bond_length_angstrom": 2.19, "formation_energy_ev_per_atom": -3.477, "static_dielectric_constant": 13.872, "refractive_index": 1.87, "tauc_gap_ev": 5.455, "bulk_modulus_gpa": 100.374, "shear_modulus_gpa": 43.336, "electronic_dielectric_constant": 3.409, "hse06_gap_between_levels_at_gamma_ev": 5.046, "failures": [], "structure_from_the_learned_potential": {"cubic_cell_side_angstrom": 11.078, "positions_angstrom": {"Al": [[3.411, 7.78, 6.788], [10.784, 0.834, 9.007], [4.845, 6.903, 4.272], [8.083, 6.518, 9.845], [5.683, 5.64, 0.44], [8.346, 9.87, 3.92], [9.9, 5.294, 4.607], [7.808, 6.804, 2.984], [3.345, 1.452, 3.579], [3.177, 5.917, 2.41], [4.315, 2.366, 6.408], [7.318, 3.814, 6.374]], "Hf": [[8.878, 9.286, 9.341], [4.194, 2.834, 0.688], [8.254, 4.289, 1.485], [2.6, 5.787, 10.821], [3.898, 1.007, 9.127], [4.672, 5.236, 8.31], [0.771, 10.66, 3.829], [2.312, 10.808, 6.704], [10.222, 3.454, 10.466], [1.609, 9.271, 9.572], [7.402, 9.328, 1.152], [1.801, 3.513, 8.533], [1.43, 7.527, 4.357], [1.536, 0.685, 0.563], [2.023, 4.525, 5.386], [5.809, 3.595, 3.469]], "O": [[0.644, 8.769, 3.034], [0.973, 0.696, 5.523], [6.341, 6.187, 9.944], [10.201, 3.725, 1.369], [2.42, 6.538, 6.006], [6.59, 6.919, 4.184], [0.828, 4.307, 6.996], [7.095, 9.376, 8.506], [10.919, 2.563, 8.595], [1.127, 11.015, 8.458], [7.139, 6.114, 1.496], [5.283, 1.911, 7.855], [4.675, 8.1, 5.575], [5.201, 1.593, 10.56], [5.527, 9.182, 0.894], [4.557, 5.248, 3.626], [3.998, 0.881, 5.343], [8.563, 4.8, 5.626], [9.171, 5.691, 3.006], [0.038, 4.01, 4.586], [10.869, 8.485, 9.467], [0.886, 4.464, 10.276], [7.326, 10.668, 2.683], [2.766, 1.829, 1.714], [9.424, 11.031, 8.41], [7.35, 9.711, 5.32], [4.045, 10.512, 7.873], [4.899, 2.03, 2.791], [1.864, 5.592, 3.65], [1.669, 6.629, 1.296], [4.486, 4.475, 10.234], [0.941, 9.844, 0.423], [2.711, 1.834, 7.541], [2.589, 5.4, 8.762], [8.764, 7.247, 8.395], [0.458, 0.909, 2.299], [8.493, 8.41, 2.759], [10.897, 1.344, 10.747], [8.372, 7.913, 10.937], [5.885, 3.12, 5.41], [3.007, 4.416, 1.345], [2.834, 10.853, 3.174], [8.088, 2.492, 7.193], [7.732, 3.229, 3.049], [10.796, 6.757, 5.164], [8.351, 2.734, 0.088], [4.271, 6.514, 0.967], [2.589, 2.265, 10.213], [2.743, 7.757, 10.195], [2.733, 2.944, 4.383], [3.067, 10.672, 10.484], [3.66, 4.063, 6.839], [2.184, 8.729, 7.654], [9.816, 10.759, 4.031], [8.474, 10.461, 11.036], [4.621, 7.132, 7.911], [8.978, 5.092, 10.363], [6.443, 4.806, 7.537], [3.463, 7.542, 3.341], [1.896, 9.333, 5.261], [5.925, 3.99, 1.228]], "Sr": [[10.658, 7.822, 1.095], [5.043, 8.792, 9.621], [5.153, 10.108, 4.116], [10.282, 2.381, 6.131], [1.091, 3.487, 2.495], [7.127, 0.263, 7.125], [7.047, 7.557, 6.635], [0.105, 6.693, 7.675], [9.142, 1.088, 1.753], [6.867, 2.97, 9.37], [3.126, 8.894, 1.409]]}}, "structure_relaxed_by_dft": {"cubic_cell_side_angstrom": 11.051, "positions_angstrom": {"Al": [[3.402, 7.759, 6.772], [10.769, 0.83, 8.987], [4.838, 6.886, 4.259], [8.056, 6.509, 9.817], [5.669, 5.626, 0.447], [8.329, 9.856, 3.92], [9.878, 5.269, 4.587], [7.804, 6.795, 2.973], [3.341, 1.439, 3.564], [3.172, 5.891, 2.406], [4.285, 2.367, 6.374], [7.289, 3.801, 6.346]], "Hf": [[8.854, 9.274, 9.315], [4.193, 2.813, 0.698], [8.249, 4.295, 1.466], [2.581, 5.763, 10.795], [3.881, 1.007, 9.107], [4.661, 5.233, 8.3], [0.764, 10.623, 3.824], [2.333, 10.781, 6.667], [10.198, 3.446, 10.422], [1.607, 9.252, 9.548], [7.384, 9.324, 1.156], [1.802, 3.5, 8.503], [1.431, 7.504, 4.332], [1.532, 0.683, 0.565], [2.014, 4.515, 5.379], [5.81, 3.578, 3.451]], "O": [[0.61, 8.739, 3.023], [0.976, 0.692, 5.518], [6.317, 6.155, 9.913], [10.19, 3.719, 1.349], [2.414, 6.515, 5.995], [6.579, 6.924, 4.167], [0.808, 4.307, 6.99], [7.062, 9.358, 8.485], [10.9, 2.555, 8.572], [1.155, 11.004, 8.456], [7.122, 6.106, 1.493], [5.248, 1.931, 7.835], [4.654, 8.084, 5.556], [5.196, 1.572, 10.535], [5.503, 9.159, 0.927], [4.558, 5.231, 3.621], [3.985, 0.849, 5.34], [8.522, 4.776, 5.577], [9.169, 5.682, 2.983], [0.039, 3.983, 4.578], [10.835, 8.472, 9.455], [0.889, 4.462, 10.248], [7.317, 10.663, 2.684], [2.759, 1.816, 1.725], [9.416, 10.999, 8.372], [7.323, 9.684, 5.31], [4.057, 10.478, 7.863], [4.897, 2.013, 2.774], [1.859, 5.565, 3.639], [1.659, 6.602, 1.307], [4.469, 4.45, 10.212], [0.929, 9.817, 0.425], [2.703, 1.831, 7.509], [2.586, 5.398, 8.736], [8.742, 7.237, 8.371], [0.456, 0.904, 2.301], [8.48, 8.405, 2.751], [10.871, 1.345, 10.722], [8.326, 7.905, 10.909], [5.86, 3.094, 5.394], [3.005, 4.389, 1.351], [2.821, 10.815, 3.157], [8.057, 2.485, 7.181], [7.729, 3.213, 3.034], [10.778, 6.72, 5.154], [8.338, 2.734, 0.072], [4.255, 6.491, 0.971], [2.58, 2.259, 10.198], [2.733, 7.732, 10.173], [2.761, 2.927, 4.4], [3.065, 10.632, 10.468], [3.637, 4.057, 6.833], [2.18, 8.712, 7.631], [9.79, 10.756, 4.047], [8.466, 10.452, 11.004], [4.618, 7.128, 7.893], [8.955, 5.097, 10.356], [6.417, 4.812, 7.487], [3.444, 7.515, 3.338], [1.896, 9.305, 5.237], [5.916, 3.98, 1.227]], "Sr": [[10.629, 7.789, 1.08], [5.022, 8.781, 9.612], [5.151, 10.069, 4.071], [10.247, 2.351, 6.12], [1.086, 3.47, 2.497], [7.058, 0.263, 7.095], [7.005, 7.548, 6.63], [0.109, 6.681, 7.653], [9.123, 1.097, 1.747], [6.843, 2.975, 9.34], [3.108, 8.867, 1.407]]}}, "run_times": ["melt and quench on the learned potential PET-MAD-S 1.6 (with VASP's single points, to correct its pressure), 6 runs (100 atoms): 7,415 to 8,962 s each on 4 vCPUs (AMD EPYC).", "r²SCAN+rVV10 relaxation in VASP, 6 runs (100 atoms): 320 to 1,343 s each on 16 vCPUs (AMD EPYC).", "r²SCAN response to a field in VASP, 4 runs (100 atoms): 1,174 to 1,886 s each on 16 vCPUs (AMD EPYC, Intel Xeon).", "r²SCAN+rVV10 force constants in VASP, 4 runs (100 atoms): 588 to 1,326 s each on 16 vCPUs (AMD EPYC, Intel Xeon).", "r²SCAN+rVV10 elastic constants in VASP, 6 runs (100 atoms): 1,047 to 1,628 s each on 16 vCPUs (AMD EPYC, Intel Xeon).", "HSE06 levels in VASP, 4 runs (100 atoms): 258 to 465 s each on 16 vCPUs (AMD EPYC, Intel Xeon).", "r²SCAN optical spectrum in VASP, 4 runs (100 atoms): 560 to 910 s each on 16 vCPUs (AMD EPYC, Intel Xeon)."]}